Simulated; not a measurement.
{"formula": "InGaSb2", "space_group": "I-42d", "property": "band gap", "method": {"name": "HSE06, without phonons or spin–orbit coupling, but for the values that name the coupling", "program": "dft"}, "notes": ["The change that spin–orbit coupling makes to the gap is from HSE06 made self-consistent with it.", "The gap with the coupling is the one to compare with measurement.", "In our tests on 16 gaps under 4 eV, HSE06 with the coupling was 0.2 eV narrower than measured on average, and it can be 1 eV narrower in an ionic crystal.", "The remaining notes are on the crystal's structure and ground state.", "The ground state's two gaps alone don't show whether spin–orbit coupling has inverted the bands."], "values": {"band_gap_eV": 0.57, "gap_type": "direct", "valence_top_at": "Γ", "conduction_bottom_at": "Γ", "least_direct_gap_eV": 0.57, "band_gap_with_spin_orbit_eV": 0.32, "least_direct_gap_with_spin_orbit_eV": 0.32}, "measured": ["Measured on Ga0.5In0.5Sb (alloy, F-43m): band gap 0.34 eV.", "Measured on Ga0.5In0.5Sb (alloy, F-43m): band gap 0.43 eV."], "structure": {"cell": {"a": 6.322, "c": 12.562}, "sites": [["In", "4a", 0, 0, 0], ["Ga", "4b", 0, 0, 0.5], ["Sb", "8d", 0.2729, 0.25, 0.125]], "relaxed_in": "r²SCAN+rVV10", "starting_structure": "a calculated one from the Alexandria database"}, "ground_state": {"method": "r²SCAN+rVV10", "program": "dft", "energy_above_hull_meV_per_atom": 5, "band_gap_eV": 0.27, "band_gap_with_spin_orbit_eV": 0.06, "magnetic_order": "none"}, "notes_on_the_results": {"on_the_method": {"known_error": "In our tests on 27 semiconductors to which it gave under 1 eV, HSE06 missed the measured gap by 0.2 eV on average."}}, "run_times": {"this_property": ["HSE06 single point with band energies, 3 runs (8 atoms): from 42 s (75 k-points, bands at 1 k-point) to 79 s (32 k-points, bands at 3 k-points) on 16 vCPUs, summing to 2.8 min.", "HSE06 single point (8 atoms, 32 k-points): 16 s on 16 vCPUs (AMD EPYC).", "HSE06+SOC single point (8 atoms, 75 k-points): 4.4 min on 16 vCPUs (AMD EPYC).", "HSE06+SOC single point with band energies, 2 runs (8 atoms, 75 k-points, bands at 3 k-points): 2.8 to 2.9 min each on 32 vCPUs (AMD EPYC).", "Together these used 5.0 vCPU-hours."]}}